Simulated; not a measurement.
{"formula": "GeF4", "space_group": "I-43m", "property": "relaxed structure and formation energy", "method": {"name": "r²SCAN+rVV10", "program": "dft", "known_error": "On crystals of molecules or chains in our tests, it missed measured formation enthalpies by 0.07 eV per atom and volumes by 3% on average; but in 131 F-rich crystals, r²SCAN+rVV10, mostly without a U, made every volume smaller than the measured one, by 6% on average. Its competing phases and elements may have used any of our builds. Put on one zero, their energies agreed within 0.13 meV per atom in nine of ten, but about one magnetic run in fifty ended in another state."}, "notes": ["A learned potential took the relaxation's first steps, and DFT finished it. No distortion of lower symmetry was looked for, except any that an order of spins or orbitals brings, so the crystal may be unstable against one.", "The hull is built from a list of measured and predicted phases of these elements, in the same method. Most of those were relaxed by a learned potential and then loosely by DFT, which in a few left the potential's cell as it was.", "The cohesive energy is relative to free atoms, and not to free molecules.", "The formation energy is relative to diamond Ge and F₂ molecules.", "A real form can lie above another if it is made at high pressure or temperature. DFT can also misrank two forms, as r²SCAN puts rutile above anatase, and hcp Co above bcc.", "In a crystal of molecules, the gap in r²SCAN+rVV10 was typically 35 to 45% narrower than by G₀W₀ in our tests."], "values": {"formation_energy_eV_per_atom": -2.553, "energy_above_hull_meV_per_atom": 25, "cohesive_energy_eV_per_atom": 4.07, "band_gap_eV": 6.32, "gap_is_direct": false, "least_direct_gap_eV": 6.69, "density_g_per_cm3": 3.37, "volume_Å3_per_atom": 14.64, "magnetic_order": "none", "dimensions_of_bonding": 0, "is_polar": false, "nearest_neighbours_Å": {"Ge–F": 1.69}, "neighbours": {"Ge": "4 F at 1.69 Å [GeF₄ tetrahedron]", "F": "1 Ge at 1.69 Å"}, "lowest_mixture_of_other_formulas": [{"formula": "GeF3", "space_group": "P4_2/mcm", "share_of_atoms": 0.8, "formation_energy_eV_per_atom": -2.427, "structure_is_by_analogy": true}, {"formula": "F2", "space_group": "Cmce", "share_of_atoms": 0.2, "formation_energy_eV_per_atom": -0.092, "structure_is_from": "the Materials Project"}], "energy_above_that_mixture_meV_per_atom": -592}, "measured": ["Measured at an unlisted temperature: a = 5.485 Å (Köhler et al., Journal of the Less-Common Metals 137, 333, 1988; COD 1530188). The relaxed volume is 11.2% smaller. In the measured cell, the relaxed fractional coordinates put every atom within 0.10 Å of its measured place.", "Measured: density 3.148 g/cm³ (solid).", "Measured: volume 16.50 Å³/atom (diffraction)."], "structure": {"cell": {"a": 5.271}, "sites": [["Ge", "2a", 0, 0, 0], ["F", "8c", 0.1852, 0.1852, 0.1852]], "relaxed_in": "r²SCAN+rVV10", "before_relaxation": {"source": "a measured one from the Crystallography Open Database", "space_group": "I-43m", "cell": {"a": 5.485}, "sites": [["Ge", "2a", 0, 0, 0], ["F", "8c", 0.1748, 0.1748, 0.1748]]}}, "notes_on_the_results": {"notes": ["Its volume ends 11% smaller than in the measured structure from which it began. The calculation leaves out thermal and zero-point expansion.", "The strongest bonds, judged by their lengths, form separate GeF₄ groups, and the shortest contact between those is F–F at 2.81 Å.", "The crystal lies 25 meV per atom above another structure of this formula, one from our own calculations in space group Cmce, whose strongest bonds, judged by their lengths, form layers. That structure has a formation energy of −2.577 eV per atom and 11.5 Å³ per atom, and is listed with 10 atoms in its primitive cell. On its own mesh of k-points, that structure's gap is 5.5 eV in r²SCAN+rVV10.", "No moments survive from a start with parallel spins.", "The band gap is indirect, from H to Γ. The least direct gap lies at Γ."]}, "run_times": {"relaxation_and_ground_state": ["r²SCAN+rVV10 single point (5 atoms, 5×5×5 k-mesh, spin-polarised): 3 s on 4 vCPUs (AMD EPYC).", "r²SCAN+rVV10 relaxation, 2 runs (5 atoms): 3 s (8×8×8 k-mesh, 2 steps) and 7 s (5×5×5 k-mesh, 7 steps) on 4 vCPUs.", "r²SCAN+rVV10 single point with band energies, 3 runs (5 atoms, 5×5×5 k-mesh): from 3 s (bands at 47 k-points) to 6 s (bands at 11 k-points) on 4 vCPUs, summing to 12 s.", "Together these used 1.7 vCPU-minutes."]}}